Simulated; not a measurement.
{"defect": "a dangling bond on Si, backed by three N", "passivant": "B in place of the Si", "place": "2.0 Å into the amorphous Si₃N₄ from interface 1, Si₃N₄ under SiO₂", "stack": "SiO₂ on Si₃N₄", "series": ["one dangling bond's passivants (at H95, a dangling bond on Si, backed by three N) in a stack of SiO₂ on Si₃N₄, by the passivant", "B in place of the Si on the dangling bonds in a stack of SiO₂ on Si₃N₄"], "model": "The clean cell has 264 atoms and is 11.3 × 11.3 Å in the plane. It repeats 14 Å of amorphous Si₃N₄ and 12 Å of amorphous SiO₂, with no vacuum. The two glasses are one small, fully bonded network, of about 2.8 g/cm³ in the nitride and 2.3 in the oxide. 7% of the nitride's atoms are H, which its band edges and permittivity leave out. The cell is one of 48 networks that were annealed by switching bonds under a model of springs, with 11 H atoms on chosen sorts of site. The learned potential PET-MAD relaxed the lowest, and r²SCAN chose among eight for a low energy, a clean gap and a usual density. The cell was aged until 47 anneals and pushes with PET-MAD proposed nothing that r²SCAN put 0.01 eV lower. r²SCAN then relaxed its atoms and its period. A real interface has many local structures, and this is only one.", "method": "Plane-wave PAW DFT in our DFT code, with waves that fade out about a cutoff of 510 eV and end at 561, the one k-point (¼, ¼, ¼) and 0.01 eV of Gaussian smearing. The meta-GGA r²SCAN and the screened hybrid HSE06 each relaxed all the atoms, at a fixed lattice. The learned potential PET-MAD, which knows no charge, relaxed 12 starts of the bare defect and 14 with the passivant, and proposed their forms. Rough neutral single points, and then the relaxed states' orbitals, suggested which charges could be stable with the Fermi level between about -1.6 and 5.1 eV on HSE06's scale below. No charge past ±4 was tried, nor past ±2 in a cell that differs from the clean one only by an O atom or an added H. r²SCAN relaxed the likeliest forms, and any that were built by rule, with the charge +1, 0 or −1 when bare and 0, −1 or −2 with the passivant. HSE06 relaxed the lowest of them, and further starts. Each charge's lowest state was then solved again with a free spin and a search for lower electronic states. A charge counts only if it stays at the defect, and its periodic images are removed by this study's own solution of Komsa and Pasquarello's model for layered dielectrics. The single points are only of the charges that HSE06 holds. So small a cell can't show a shallow level. A layer's band edges are calculated apart, in the same functional on a k-mesh, and lined up by the potential at its inner atoms. They are the bulk material's, and lack a thin layer's confinement, though a monolayer's are those of the lone sheet. A crystal's have r²SCAN's shift from spin–orbit coupling, which nothing else has, and a glass's lie in the tails of its bands. No energy has vibrations or temperature.", "known_errors": "Against 10 measured activation energies of H₂'s reaction with dangling bonds and of the H's loss, with zero-point terms, HSE06 was 0.35 eV off on average (16% of their size). That missed our marks, but beat predicting no change between like cases. The others' mean misses were: HISS 0.36 eV (17%), r²SCAN 0.39 eV (18%). At the Si and Ge of a channel, its barriers counted from H₂ in the gas were on average 0.33 eV too low (21%), and its energies to free an H atom 0.48 eV too high (18%). Some of the measured barriers count from H₂ dissolved in the oxide, which could move that first error by 0.1 eV (6%) either way. Those are all in Si, SiGe, SiC or SiO₂, and no other material's, passivant's or step's energy was checked. r²SCAN's anharmonic X–H stretches were on average 2.6% from 12 measured ones, some of them on free surfaces. That failed our check, as it did no better between like cases than predicting no change. Against 10 measured levels of dangling bonds at Si and SiC under SiO₂, HSE06 was 0.58 eV off on average (28% of the gap). That failed our check, as it did no better between like cases than predicting no change. On Si its +1/0 levels were on average 0.31 eV too low (28%), and its 0/−1 levels 0.13 eV too high (12%). On SiC those of a C adatom over a second-layer C, which may not be the measured centre, were 2.01 eV too high (62%). Against 46 measured levels of main-group defects in bulk crystals, placed in the middle of such stacks' channels, HSE06 gave a value for 43, and was 0.13 eV off on average (7% of the gap). That missed our marks, but beat predicting no change between like cases. Against 24 measured levels of transition metals placed likewise, HSE06 was 0.18 eV off on average (13% of the gap). That passed our check. Against 9 measured levels in insulators, which are less surely assigned, HSE06 gave a value for 7, and was 0.54 eV off on average (8% of the insulator's calculated gap), mostly too low. That missed our marks, but beat predicting no change between like cases. Against 36 measured valence offsets at insulators, HSE06 was 0.73 eV off on average (36% of their size), mostly too low. That missed our marks, but beat predicting no change between like cases. HSE06's isotropic hyperfine couplings were a median of 22% from 9 measured ones. That missed our marks, but beat predicting no change between like cases. This stack's HSE06 barrier for holes from amorphous Si₃N₄ into amorphous SiO₂, as a mean over its interfaces, is 0.28 eV (11%) under one laboratory's measurement. At the nitride's K centre (a dangling bond on Si with three N behind it), HSE06 had the neutral's spin on that Si, as measured, at 6 of 6 sites, and the measured negative U at 2 of 6 sites (with no value at 1). The mean of its two levels was 1.22 eV too low (27% of the gap). This is no independent check. A 4×4 k-mesh moved r²SCAN's formation energies of seven defects by up to 0.03 eV (about 1%) in a stack on Si that is 12 Å wide, and a Si vacancy's by 0.18 eV (about 5%) in one of 11 Å. The search for forms had one round unless the method says two, and it can miss a lower one, above all in a glass. After one round, a harder search put some charge over 0.1 eV lower in r²SCAN in 18 of 70 random defects, by 0.55 eV on average (19% of those formation energies) and up to 1.3. After two, a third round did so in 8 of 50 others, by 0.47 eV on average (23% of those formation energies) and up to 1.0. A state with fewer than two unpaired electrons had our DFT code's light search for lower electronic states, and its standard one lowered none of 180 such states. In 139 defects, VASP's r²SCAN levels on the same structures differed by 0.02 eV on average (0.8% of the first layer's HSE06 gap). In 73 cases drawn at random, a wider search from another seed found a passivated form over 0.1 eV lower in r²SCAN for 21, by up to 3.44 eV (74% of its binding energy). In 69 cases, VASP's r²SCAN binding energy on the same structures differed by 0.03 eV on average (0.5%).", "notes": ["Bare: A level within about 1 eV of an edge of amorphous Si₃N₄ may be that of a carrier which the glass traps by itself, beside the defect.", "With the passivant: Other charges were tried only in r²SCAN, which gave none that HSE06 took up. This cell can't show a shallow level."], "conventions": "Edges, levels and orbitals count from each functional's own valence edge of amorphous Si₃N₄, where that layer comes nearest to the bare defect. A built-in field makes that edge vary with depth, which moves any energy that changes the charge. A binding energy is what it takes to remove the passivant, and a reaction energy is negative where passivation gives energy off. A solid element has its r²SCAN structure, a dense k-mesh, and no spin unless it's Cr, Mn, Fe, Co or Ni. An energy at an edge or at mid-gap has the Fermi level there in amorphous Si₃N₄, and each defect in its lowest held charge. Atoms keep their numbers in the clean stack, added ones follow those, and z runs across the layers. Each near atom is at its periodic image nearest the defect, so a bond may cross the cell's edge. An IAO charge is an atom's charge in our DFT code's intrinsic atomic orbitals.", "band_edges_eV": {"HSE06": {"amorphous Si₃N₄": {"valence": 0.0, "conduction": 4.44}, "amorphous SiO₂": {"valence": -2.42, "conduction": 5.05}}, "HISS": {"amorphous Si₃N₄": {"valence": 0.0, "conduction": 5.27}, "amorphous SiO₂": {"valence": -2.64, "conduction": 5.9}}, "TASK": {"amorphous Si₃N₄": {"valence": 0.0, "conduction": 4.51}, "amorphous SiO₂": {"valence": -2.35, "conduction": 6.15}}, "r²SCAN": {"amorphous Si₃N₄": {"valence": 0.0, "conduction": 3.55}, "amorphous SiO₂": {"valence": -2.19, "conduction": 4.18}}}, "reaction_energy_at_mid-gap_eV": {"exchanging atoms with α-rhombohedral B and Si": {"HSE06": -1.24, "HISS": -1.14, "r²SCAN": -1.08}}, "effect on the gap of amorphous Si₃N₄": {"bare, it has a deep level in the gap; with the passivant, it is neutral across the gap": ["HSE06", "HISS", "r²SCAN"]}, "lowest_held_charges_as_the_Fermi_level_rises_through_that_gap": {"bare": {"HSE06": ["+1", "0", "−1"], "HISS": ["+1", "0", "−1"], "TASK": ["+1", "0", "−1"], "r²SCAN": ["+1", "0", "−1"]}, "passivated": {"HSE06": ["0"], "HISS": ["0"], "r²SCAN": ["0"]}}, "charge_transition_levels_eV": {"bare": {"+1/0": {"HSE06": 1.11, "HISS": 1.52, "TASK": 0.49, "r²SCAN": 0.42}, "0/−1": {"HSE06": 2.78, "HISS": 3.42, "TASK": 2.61, "r²SCAN": 2.21}}, "passivated": "No deep level was found."}, "agreement_of_the_functionals": {"all_give_the_reaction_with_the_elements_one_sign": true, "all_give_one_effect_on_the_gap": true}, "bare_at_mid-gap_in_HSE06": [{"charge": "0", "net_spin_moment_mu_B": 1, "atoms": [{"atom": "Si94", "bonds_angstrom": {"N82": 1.719, "N28": 1.722, "N33": 1.766}, "bond_angles_degrees": [97.6, 108.9, 111.4], "iao_charge": 1.12, "iao_charge_in_the_clean_stack": 1.28}], "largest_move_of_a_host_atom_angstrom": {"within 5 Å": 0.09, "beyond": 0.01}, "hirshfeld_spins": {"Si94": 0.65}, "hyperfine_couplings_MHz": [{"atom": "Si94", "isotope": "Si-29", "isotropic": -873.9, "principal_values": [-1010.9, -806.0, -804.7]}, {"atom": "N33", "isotope": "N-14", "isotropic": 34.1, "principal_values": [30.4, 30.8, 40.9]}, {"atom": "N28", "isotope": "N-14", "isotropic": 21.2, "principal_values": [18.3, 18.6, 26.6]}, {"atom": "N82", "isotope": "N-14", "isotropic": 20.0, "principal_values": [17.1, 17.4, 25.7]}], "localised_orbitals": [{"eV": 0.42, "spin": "up", "filling": 1.0, "share_on_the_near_atoms": 0.93, "largest_shares": {"Si94": 0.53, "N33": 0.09}}, {"eV": 3.48, "spin": "down", "filling": 0.0, "share_on_the_near_atoms": 0.92, "largest_shares": {"Si94": 0.55}}], "included_correction_for_periodic_images_eV": 0.0}], "passivated_in_HSE06": [{"charge": "0", "net_spin_moment_mu_B": 0, "atoms": [{"atom": "B265", "bonds_angstrom": {"N82": 1.433, "N28": 1.463, "N33": 1.483}, "bond_angles_degrees": [112.6, 118.3, 125.9], "iao_charge": 0.43}], "new_bonds_angstrom": {"N28–B265": 1.46, "N33–B265": 1.48, "N82–B265": 1.43}, "largest_move_of_a_host_atom_angstrom": {"within 5 Å": 0.81, "beyond": 0.14}, "included_correction_for_periodic_images_eV": 0.0, "near_atoms_angstrom": {"B265": [0.0, 0.0, 0.0], "N82": [-0.73, 0.51, 1.12], "N28": [0.51, 0.96, -0.99], "N33": [0.7, -1.31, -0.06], "H83": [-0.72, 1.52, 0.96], "Si109": [2.03, -1.03, 1.03], "Si128": [2.07, 1.55, -0.46], "Si151": [1.08, -1.87, -1.7], "Si111": [1.09, 0.93, -2.6], "N72": [2.93, 0.35, 0.49], "Si110": [-1.89, 0.22, 2.4], "O229": [1.73, -0.77, 2.6], "N27": [1.43, -0.71, -3.0], "H89": [-1.05, -2.88, -1.7], "O196": [-3.37, 1.07, -0.07], "N42": [-1.72, 3.08, 0.28], "N61": [1.84, 3.01, 0.34]}}], "charges_tried_and_not_held_with_the_passivant": {"r²SCAN": {"−1": "the charge or a change of bonds went elsewhere in the stack", "−2": "the charge or a change of bonds went elsewhere in the stack"}}, "run_times": ["r²SCAN relaxation in our DFT code, 11 runs (263 to 264 atoms): 37 to 518 s each on 16 vCPUs (AMD EPYC, AMD EPYC 9755, Intel Xeon 6975P-C).", "search of the defect's forms with the learned potential PET-MAD, 2 runs (263 atoms): 289 to 359 s each on 16 vCPUs (AMD EPYC).", "r²SCAN single point with a search for lower states in our DFT code, 5 runs (263 to 264 atoms): 89 to 148 s each on 16 vCPUs (AMD EPYC).", "r²SCAN rough single points on the proposed forms in our DFT code, 4 runs (263 atoms): 17 to 169 s each on 16 vCPUs (AMD EPYC, Intel Xeon).", "HSE06 relaxation in our DFT code (264 atoms): 22 s on one H200.", "HSE06 single point with a search for lower states in our DFT code, 4 runs (263 to 264 atoms): 28 to 32 s each on one H200.", "HSE06 relaxation in our DFT code, 4 runs (263 atoms): 174 to 485 s each on 16 vCPUs (AMD EPYC).", "HISS single point with a search for lower states in our DFT code (263 atoms): 49 s on one H100.", "HISS single point with a search for lower states in our DFT code, 3 runs (263 to 264 atoms): 43 to 62 s each on one H200.", "TASK single point with a search for lower states in our DFT code, 4 runs (263 to 264 atoms): 89 to 136 s each on 16 vCPUs (AMD EPYC).", "HSE06 single point with a search for lower states in our DFT code (263 atoms): 798 s on 32 vCPUs (Intel Xeon).", "HISS single point with a search for lower states in our DFT code (263 atoms): 702 s on 32 vCPUs (Intel Xeon)."]}